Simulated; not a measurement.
{"formula": "MoFe14Ge", "space_group": "Cmmm", "property": "plasma frequency and Fermi velocity", "method": {"name": "r²SCAN", "program": "The DFT code and BoltzTraP2 26.3.1", "known_error": "In our tests on 28 metals, its plasma frequencies missed the measured ones by 13% in the median and were mostly too high, most of all in the magnets Fe and FeSn, at 1.7 and 2.6 times the measured."}, "notes": ["BoltzTraP2 interpolated the bands from 455 irreducible k-points. The sums over the Fermi surface are at 300 K, without spin–orbit coupling. The plasma frequency is Drude's, unscreened. All electrons are taken to have one mean free path λ, which isn't calculated. Correlations that make electrons heavier are left out.", "These are the figures of the magnetic order that is given, and can change much with that order.", "The remaining notes are on the crystal's structure and ground state.", "r²SCAN puts the magnetic metals Cr, Fe and Co too low in energy beside many of their compounds, so one that has been made can seem unstable, most of all where that element is among its competing phases.", "r²SCAN can give a metal moments that are too large, or that the real one lacks, and can choose the wrong order."], "values": {"plasma_frequency_eV": 3.26, "rms_fermi_velocity_1e5_m_per_s": 2.8, "resistivity_times_mean_free_path_1e-16_ohm_m2": 15.0, "lowest_plasma_frequency_eV": 2.47, "highest_plasma_frequency_eV": 3.63, "resistivity_times_mean_free_path_along_best_axis_1e-16_ohm_m2": 11.9, "resistivity_times_mean_free_path_along_worst_axis_1e-16_ohm_m2": 23.5, "spin_polarisation_of_current_percent": 37}, "structure": {"cell": {"a": 5.796, "b": 8.159, "c": 8.155}, "sites": [["Mo", "2a", 0, 0, 0], ["Fe", "2c", 0.5, 0, 0.5], ["Fe", "2d", 0, 0, 0.5], ["Fe", "4e", 0.25, 0.25, 0], ["Fe", "4f", 0.25, 0.25, 0.5], ["Fe", "8n", 0, 0.2519, 0.2505], ["Fe", "8o", 0.2485, 0, 0.2576], ["Ge", "2b", 0.5, 0, 0]], "relaxed_in": "r²SCAN", "starting_structure": "a calculated one from the Alexandria database"}, "ground_state": {"method": "r²SCAN", "program": "dft", "energy_above_hull_meV_per_atom": 59, "magnetic_order": "ferrimagnetic"}, "notes_on_the_results": {"notes": ["The plasma frequency is 3.63 eV along b, 3.57 along a and 2.47 along c, with a root mean square of 3.26.", "The resistivity times λ is 11.9 × 10⁻¹⁶ Ω m² along a, 13.6 along b and 23.5 along c, with a harmonic mean of 15.0.", "The mean plasma frequency is 2.71 eV for the majority spin and 1.83 eV for the minority spin, which add in squares. In these sums the two spins have 0.22 and 0.40 states per eV and atom, with root-mean-square velocities of 3.88 and 1.95 × 10⁵ m/s. With one relaxation time, the current's spin polarisation is 37%, in favour of the majority spin."]}, "run_times": {"this_property": ["r²SCAN single point with band energies, 8 runs (16 atoms, 1,024 k-points, spin-polarised): from 85 s (bands at 227 k-points) to 2.9 min (bands at 193 k-points) on 16 vCPUs (Intel Xeon), summing to 18 min.", "BoltzTraP2, band interpolation and Boltzmann transport, 3 runs (16 atoms, 25 bands): from 5 s (78 irreducible k-points) to 7 s (455 irreducible k-points) on 4 vCPUs (AMD EPYC), summing to 18 s.", "Together these used 4.7 vCPU-hours."]}}